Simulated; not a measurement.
{"material": "amorphous Al₀.₈Si₀.₂N₁.₀₇ on monolayer WSe₂", "family": "amorphous insulators on monolayer channels", "design": {"channel": "WSe2", "host": "Al", "guest": "Si", "share": 0.2, "nitrogen": 1}, "what": "one periodic stack of amorphous Al₀.₈Si₀.₂N₁.₀₇ and monolayer WSe₂, with two interfaces", "formula": "Al64W12H8N88Se24Si16", "method": "A stack is periodic, with one perfect trigonal prismatic sheet of 12 formula units between the two faces of a film of the insulator. The film was melted and quenched alone by the learned potential PET-MAD, with every mass set to 25 u, and four hydrogens on each face, which extra anions balance (two H₂O in an oxide). Restraints kept it within 21 Å, the anions apart, and each hydrogen on an anion near its face. That potential, with D3's dispersion, laid the sheet on the film and set the stack's height. Then r²SCAN+rVV10 relaxed its atoms for up to about eight steps at Γ, and r²SCAN at one other k-point lined up the sheet and the film's middle by the potentials at their atoms. The insulator's edges are medians over 6 cells of the glass alone, which PET-MAD quenched and r²SCAN relaxed. They are from PBE0 with 1/ε∞ of exact exchange, in one snapshot of PET-MAD's zero-point and 300 K vibrations. The sheet is cut from the 2H crystal, as r²SCAN+rVV10 relaxes that. Its edges are the free sheet's in HSE06, each moved as spin–orbit coupling moves r²SCAN's. The code is our DFT code, but for the crystal, the spin–orbit shifts and the glass's ε∞, which are VASP's.", "check_against_measurements": {"summary": "This method failed its check, against 20 barriers for holes by photoemission on MoS₂ and WS₂ of one or more layers. A change of insulator was 1.31 eV off (root mean square), where 0.5 was allowed and predicting no change gives 1.28. The values were 1.0 eV off, and the worst, one each of TiO₂ and ZnO, 2.5 eV. Three changes of channel on silica were 0.95 eV off, against 0.57. Six conduction edges by internal photoemission were from 0.4 eV too low to 1.4 eV too high. These figures are from before hydrogen was tethered to the anions in the melt. The channel's gap, which the barrier for electrons subtracts, is unchecked, as are the density, the permittivity and the bonds.", "properties": {}}, "caveats": ["The barriers rest on the dipoles of the film's faces, which the potential and the assumed amount of hydrogen set, and the standard errors leave that out. The potential feels no long-range field, and nothing keeps a film unpolarised. So a stack's barriers are for the film's middle, between faces whose own can differ by 2 eV. An insulator that is grown on a sheet may meet it quite differently, and its screening of the sheet's gap isn't included.", "A stack has a gap if r²SCAN gives it over 0.3 eV at its one k-point. The others are averaged in, and the mean is unsound if they are the majority.", "By our own rule, a cell is partly crystallised if its cations' strongest Bragg peak is over half a perfect crystal's. Glassy ones have 0.15 to 0.4 of it, and some lie between.", "The hybrid's gaps of these glasses can miss those of real films by about 2 eV either way. Silica's is 9.9 eV against a measured 8.9 (Afanas'ev and Stesmans, 2000).", "The quick quench leaves defects in some films, such as molecules of water, or silicon with under four anions."], "this_stack": {"electron_barrier_ev": 1.598, "hole_barrier_ev": 0.822, "r2scan_gap_at_one_k_point_ev": 1.422}, "mean_of_all_stacks": {"electron_barrier_ev": 1.267, "hole_barrier_ev": 1.153, "percent_with_a_gap": 100.0}, "partly_crystallised": false, "strongest_bragg_peak_of_the_cations": 0.217, "closest_pair_across_without_hydrogen": {"atoms": "Se–N", "angstrom": 3.32}, "hydrogens_on_no_anion": 0, "oxygens_with_two_or_more_hydrogens": 0, "silicons_with_under_four_anions": 0, "quench_ps": 13.8, "structure_from_learned_potential": {"lattice_angstrom": [[11.424, 0.0, 0.0], [-5.712, 9.894, 0.0], [0.0, 0.0, 27.626]], "sites_fractional": [["W", 0.1689, 0.6942, 0.0578], ["Se", 0.8377, 0.3619, 0.9973], ["Se", 0.8378, 0.3629, 0.1174], ["W", 0.3377, 0.0322, 0.058], ["Se", 0.0048, 0.6959, 0.9971], ["Se", 0.0033, 0.695, 0.1181], ["W", 0.1709, 0.1954, 0.058], ["Se", 0.8386, 0.8631, 0.9969], ["Se", 0.8368, 0.8615, 0.1178], ["W", 0.338, 0.5292, 0.0578], ["Se", 0.0045, 0.1953, 0.9975], ["Se", 0.0039, 0.1954, 0.1181], ["W", 0.5068, 0.8627, 0.0579], ["Se", 0.1714, 0.529, 0.9978], ["Se", 0.1712, 0.5291, 0.1181], ["W", 0.5032, 0.3621, 0.0573], ["Se", 0.1711, 0.0293, 0.9973], ["Se", 0.1701, 0.0287, 0.1183], ["W", 0.6705, 0.6973, 0.0568], ["Se", 0.3368, 0.3619, 0.9973], ["Se", 0.3374, 0.3623, 0.1182], ["W", 0.8376, 0.0287, 0.0578], ["Se", 0.5033, 0.6957, 0.9969], ["Se", 0.5045, 0.6958, 0.118], ["W", 0.6709, 0.1955, 0.0577], ["Se", 0.3388, 0.8644, 0.9996], ["Se", 0.3375, 0.8631, 0.1163], ["W", 0.838, 0.5296, 0.0571], ["Se", 0.5046, 0.1959, 0.9972], ["Se", 0.5051, 0.1972, 0.118], ["W", 0.0042, 0.8622, 0.0576], ["Se", 0.6706, 0.5288, 0.9969], ["Se", 0.6702, 0.5314, 0.1162], ["W", 0.0045, 0.3622, 0.0578], ["Se", 0.6718, 0.0292, 0.9974], ["Se", 0.6713, 0.0292, 0.1182], ["Al", 0.8008, 0.4562, 0.4836], ["Al", 0.5534, 0.8273, 0.3326], ["Si", 0.6753, 0.6648, 0.5092], ["N", 0.11, 0.2212, 0.3741], ["N", 0.1484, 0.9815, 0.4201], ["Al", 0.5269, 0.0885, 0.322], ["N", 0.9597, 0.0785, 0.4501], ["N", 0.8777, 0.7051, 0.3421], ["N", 0.7767, 0.7861, 0.4095], ["Al", 0.5586, 0.8538, 0.4735], ["Al", 0.0655, 0.1717, 0.3104], ["Si", 0.7605, 0.5764, 0.6027], ["Al", 0.1455, 0.5202, 0.7547], ["N", 0.6112, 0.3465, 0.4961], ["Al", 0.2376, 0.1029, 0.8082], ["N", 0.3953, 0.8142, 0.5055], ["N", 0.562, 0.1445, 0.56], ["Al", 0.7933, 0.8248, 0.6631], ["Al", 0.3557, 0.2165, 0.498], ["N", 0.371, 0.2301, 0.3707], ["N", 0.6454, 0.2733, 0.3373], ["N", 0.938, 0.0491, 0.7645], ["Si", 0.5975, 0.1172, 0.7369], ["N", 0.6342, 0.7221, 0.3295], ["N", 0.1359, 0.7519, 0.2793], ["Al", 0.0188, 0.918, 0.6194], ["N", 0.6253, 0.5043, 0.3962], ["N", 0.6665, 0.449, 0.7348], ["Al", 0.0913, 0.8564, 0.7149], ["N", 0.0312, 0.3564, 0.7773], ["Al", 0.2483, 0.6755, 0.273], ["N", 0.8894, 0.4608, 0.3006], ["N", 0.6774, 0.0292, 0.7613], ["N", 0.0446, 0.3832, 0.4454], ["N", 0.4513, 0.0127, 0.3839], ["N", 0.418, 0.4937, 0.7637], ["N", 0.641, 0.603, 0.5684], ["N", 0.3497, 0.0845, 0.8505], ["N", 0.3876, 0.5089, 0.3699], ["Al", 0.9735, 0.2279, 0.4124], ["Al", 0.8284, 0.0852, 0.7219], ["Al", 0.0406, 0.0419, 0.3948], ["Al", 0.3719, 0.8257, 0.3863], ["Al", 0.6274, 0.0465, 0.4087], ["N", 0.5267, 0.5861, 0.4733], ["N", 0.1793, 0.0226, 0.7463], ["N", 0.8793, 0.4715, 0.8089], ["Al", 0.5929, 0.4672, 0.4592], ["Si", 0.0204, 0.4199, 0.2972], ["N", 0.3626, 0.0699, 0.4735], ["N", 0.7778, 0.6145, 0.4807], ["N", 0.9804, 0.9183, 0.6849], ["N", 0.8707, 0.4903, 0.4173], ["N", 0.4403, 0.9394, 0.6417], ["N", 0.7696, 0.6538, 0.6556], ["N", 0.1837, 0.2316, 0.8152], ["N", 0.8759, 0.2124, 0.8455], ["N", 0.9194, 0.6121, 0.5825], ["N", 0.7016, 0.8332, 0.5057], ["Al", 0.398, 0.9664, 0.8692], ["Al", 0.7038, 0.3885, 0.2827], ["Si", 0.0285, 0.4014, 0.504], ["Al", 0.0145, 0.1992, 0.8041], ["N", 0.1639, 0.0776, 0.5215], ["Al", 0.3356, 0.0743, 0.4047], ["Al", 0.4715, 0.0219, 0.5062], ["N", 0.8061, 0.1824, 0.385], ["N", 0.076, 0.4821, 0.8717], ["N", 0.2172, 0.2427, 0.2732], ["N", 0.4013, 0.26, 0.7716], ["Si", 0.2259, 0.7216, 0.48], ["Al", 0.8131, 0.6282, 0.4065], ["N", 0.2274, 0.6837, 0.4198], ["N", 0.6062, 0.4229, 0.8259], ["Si", 0.3368, 0.3306, 0.66], ["N", 0.2892, 0.3145, 0.4638], ["N", 0.1878, 0.784, 0.6839], ["Al", 0.5499, 0.355, 0.3595], ["N", 0.4568, 0.7623, 0.7119], ["Al", 0.1012, 0.3421, 0.6716], ["N", 0.3671, 0.827, 0.233], ["Al", 0.8957, 0.8735, 0.7558], ["Al", 0.8917, 0.4346, 0.5891], ["N", 0.29, 0.793, 0.8865], ["Si", 0.8086, 0.808, 0.3467], ["N", 0.1472, 0.8111, 0.4997], ["Al", 0.2796, 0.9125, 0.2651], ["Al", 0.1524, 0.6086, 0.6492], ["Al", 0.8251, 0.9089, 0.4565], ["Al", 0.0494, 0.5231, 0.4123], ["N", 0.6895, 0.3957, 0.6062], ["N", 0.437, 0.5325, 0.2432], ["Al", 0.1966, 0.6487, 0.8516], ["N", 0.4405, 0.5076, 0.6528], ["N", 0.6579, 0.1967, 0.6817], ["Al", 0.3591, 0.7084, 0.5617], ["Si", 0.2864, 0.3242, 0.7685], ["N", 0.2102, 0.5257, 0.6954], ["Al", 0.0723, 0.0997, 0.7129], ["N", 0.1557, 0.4908, 0.258], ["Al", 0.3627, 0.4696, 0.4997], ["Al", 0.7088, 0.8901, 0.5686], ["Al", 0.4938, 0.2303, 0.8243], ["Al", 0.0815, 0.6922, 0.5515], ["Al", 0.1712, 0.3863, 0.5817], ["Al", 0.4952, 0.5503, 0.3097], ["Al", 0.3598, 0.8559, 0.7139], ["Al", 0.8044, 0.0906, 0.3277], ["N", 0.6415, 0.2247, 0.7899], ["N", 0.3449, 0.5317, 0.5598], ["N", 0.4227, 0.246, 0.6687], ["N", 0.9451, 0.2362, 0.2898], ["N", 0.6717, 0.4177, 0.2204], ["Al", 0.8548, 0.0682, 0.6282], ["Al", 0.259, 0.4107, 0.2508], ["Si", 0.9623, 0.3863, 0.8278], ["N", 0.3851, 0.0803, 0.2847], ["N", 0.4278, 0.0207, 0.7403], ["Al", 0.9747, 0.6537, 0.3068], ["N", 0.1663, 0.6654, 0.7883], ["Si", 0.2703, 0.876, 0.6287], ["N", 0.1248, 0.5769, 0.5146], ["Al", 0.5969, 0.0968, 0.6214], ["N", 0.8614, 0.3571, 0.5251], ["Al", 0.6284, 0.8504, 0.7374], ["N", 0.5316, 0.7587, 0.5963], ["Si", 0.5292, 0.4344, 0.7736], ["N", 0.0468, 0.4353, 0.6199], ["Al", 0.2889, 0.3266, 0.3942], ["N", 0.6276, 0.0004, 0.3113], ["Si", 0.4938, 0.5879, 0.5974], ["N", 0.9438, 0.7363, 0.755], ["N", 0.1986, 0.9718, 0.6122], ["N", 0.5445, 0.8377, 0.4067], ["Al", 0.7677, 0.632, 0.7204], ["Al", 0.7273, 0.1649, 0.5301], ["Si", 0.1827, 0.9673, 0.4804], ["Si", 0.5681, 0.2994, 0.5565], ["N", 0.6333, 0.0478, 0.4776], ["N", 0.7142, 0.9369, 0.6752], ["N", 0.9587, 0.1738, 0.6772], ["N", 0.5316, 0.4048, 0.2974], ["Al", 0.1014, 0.1837, 0.4935], ["Al", 0.2685, 0.572, 0.3653], ["Al", 0.9968, 0.6394, 0.7886], ["N", 0.2191, 0.2863, 0.7108], ["N", 0.5763, 0.0244, 0.8703], ["N", 0.9082, 0.988, 0.3361], ["N", 0.2274, 0.7294, 0.5961], ["Al", 0.6111, 0.3301, 0.671], ["N", 0.2046, 0.2689, 0.6186], ["N", 0.7321, 0.0654, 0.5847], ["N", 0.412, 0.2805, 0.5595], ["Al", 0.6943, 0.1109, 0.8226], ["Si", 0.718, 0.3999, 0.7906], ["Al", 0.5728, 0.6465, 0.3997], ["Al", 0.3528, 0.2183, 0.3001], ["N", 0.7192, 0.7576, 0.7413], ["N", 0.0857, 0.4759, 0.3529], ["Al", 0.3944, 0.577, 0.707], ["Al", 0.5331, 0.8466, 0.6517], ["Al", 0.5388, 0.4536, 0.2335], ["N", 0.3627, 0.7308, 0.3286], ["Al", 0.2515, 0.146, 0.5842], ["Al", 0.3562, 0.1276, 0.7215], ["N", 0.8661, 0.9199, 0.6007], ["N", 0.0701, 0.2943, 0.532], ["Al", 0.811, 0.3494, 0.3678], ["H", 0.4687, 0.8713, 0.2379], ["H", 0.7294, 0.4292, 0.1912], ["H", 0.925, 0.2164, 0.2537], ["H", 0.3506, 0.8155, 0.1967], ["H", 0.87, 0.1958, 0.8819], ["H", 0.5964, 0.9655, 0.8924], ["H", 0.0754, 0.4431, 0.9046], ["H", 0.2987, 0.7746, 0.9219]]}, "structure_after_r2scan": {"lattice_angstrom": [[11.424, 0.0, 0.0], [-5.712, 9.894, 0.0], [0.0, 0.0, 27.626]], "sites_fractional": [["W", 0.1906, 0.7728, 0.0562], ["Se", 0.8576, 0.4393, 0.996], ["Se", 0.8581, 0.4393, 0.1165], ["W", 0.3575, 0.1083, 0.0558], ["Se", 0.0245, 0.7726, 0.9955], ["Se", 0.0246, 0.7731, 0.1169], ["W", 0.1905, 0.2722, 0.0561], ["Se", 0.8575, 0.9396, 0.9959], ["Se", 0.8579, 0.9393, 0.1167], ["W", 0.3581, 0.6065, 0.0568], ["Se", 0.0238, 0.2724, 0.9959], ["Se", 0.0246, 0.2725, 0.1171], ["W", 0.5253, 0.9399, 0.0564], ["Se", 0.1907, 0.6048, 0.9967], ["Se", 0.191, 0.6064, 0.1172], ["W", 0.5244, 0.4392, 0.0562], ["Se", 0.1903, 0.1064, 0.9952], ["Se", 0.1908, 0.1061, 0.1168], ["W", 0.6905, 0.7729, 0.0563], ["Se", 0.3576, 0.4397, 0.9959], ["Se", 0.357, 0.4385, 0.1168], ["W", 0.8576, 0.1064, 0.0565], ["Se", 0.5239, 0.7727, 0.9958], ["Se", 0.5247, 0.7731, 0.1172], ["W", 0.6901, 0.2726, 0.0564], ["Se", 0.3589, 0.9419, 0.9963], ["Se", 0.3578, 0.9417, 0.116], ["W", 0.8579, 0.6067, 0.0563], ["Se", 0.5248, 0.2737, 0.9952], ["Se", 0.5231, 0.2723, 0.1168], ["W", 0.0247, 0.9394, 0.0561], ["Se", 0.6911, 0.6064, 0.9958], ["Se", 0.6906, 0.6066, 0.1167], ["W", 0.0243, 0.4389, 0.0566], ["Se", 0.6915, 0.1066, 0.996], ["Se", 0.691, 0.1065, 0.1171], ["Al", 0.7986, 0.4392, 0.4829], ["Al", 0.5499, 0.8121, 0.3316], ["Si", 0.6709, 0.6471, 0.5095], ["N", 0.1051, 0.205, 0.3739], ["N", 0.1431, 0.9648, 0.4195], ["Al", 0.5243, 0.0737, 0.321], ["N", 0.9543, 0.0617, 0.4497], ["N", 0.8729, 0.6885, 0.3413], ["N", 0.7732, 0.7681, 0.4094], ["Al", 0.5541, 0.8378, 0.4735], ["Al", 0.0622, 0.1572, 0.3102], ["Si", 0.7561, 0.5608, 0.6034], ["Al", 0.1485, 0.5098, 0.7583], ["N", 0.6084, 0.3273, 0.4947], ["Al", 0.2346, 0.0879, 0.8084], ["N", 0.3912, 0.7977, 0.5056], ["N", 0.5568, 0.1277, 0.5603], ["Al", 0.7933, 0.8097, 0.662], ["Al", 0.3491, 0.1974, 0.4965], ["N", 0.3665, 0.2134, 0.3702], ["N", 0.6421, 0.2593, 0.3359], ["N", 0.9347, 0.0331, 0.7645], ["Si", 0.594, 0.1015, 0.7374], ["N", 0.6296, 0.7059, 0.3295], ["N", 0.1327, 0.7382, 0.2788], ["Al", 0.0198, 0.9099, 0.6186], ["N", 0.6216, 0.4881, 0.3959], ["N", 0.6615, 0.4324, 0.7357], ["Al", 0.0886, 0.8418, 0.7153], ["N", 0.0331, 0.3442, 0.7796], ["Al", 0.2447, 0.6613, 0.2728], ["N", 0.8858, 0.4456, 0.3], ["N", 0.673, 0.0125, 0.7615], ["N", 0.0388, 0.3652, 0.4457], ["N", 0.4486, 0.9974, 0.3833], ["N", 0.4129, 0.4766, 0.764], ["N", 0.6365, 0.5866, 0.5692], ["N", 0.3449, 0.0684, 0.8514], ["N", 0.3832, 0.4932, 0.3706], ["Al", 0.968, 0.2108, 0.412], ["Al", 0.8232, 0.0652, 0.7221], ["Al", 0.0347, 0.0251, 0.3941], ["Al", 0.37, 0.8107, 0.3862], ["Al", 0.6239, 0.032, 0.4091], ["N", 0.5222, 0.5661, 0.4742], ["N", 0.176, 0.0083, 0.7465], ["N", 0.8753, 0.455, 0.809], ["Al", 0.5914, 0.4506, 0.4588], ["Si", 0.0165, 0.405, 0.2971], ["N", 0.3573, 0.0507, 0.4728], ["N", 0.7738, 0.5966, 0.4814], ["N", 0.9787, 0.9026, 0.6845], ["N", 0.8675, 0.4747, 0.4168], ["N", 0.4372, 0.9225, 0.6431], ["N", 0.7607, 0.6357, 0.6568], ["N", 0.1793, 0.2145, 0.8158], ["N", 0.8715, 0.1953, 0.8461], ["N", 0.9168, 0.5974, 0.5846], ["N", 0.6965, 0.8154, 0.5054], ["Al", 0.3934, 0.951, 0.8714], ["Al", 0.7011, 0.3789, 0.2822], ["Si", 0.0234, 0.3833, 0.5044], ["Al", 0.0102, 0.1822, 0.8048], ["N", 0.1592, 0.0598, 0.521], ["Al", 0.3304, 0.0567, 0.4035], ["Al", 0.467, 0.0048, 0.5061], ["N", 0.8009, 0.1662, 0.3844], ["N", 0.0653, 0.4645, 0.8753], ["N", 0.2146, 0.2294, 0.2729], ["N", 0.3959, 0.2436, 0.7726], ["Si", 0.2213, 0.7044, 0.4799], ["Al", 0.8097, 0.6117, 0.4056], ["N", 0.2251, 0.6672, 0.4199], ["N", 0.6015, 0.4052, 0.8264], ["Si", 0.3289, 0.3119, 0.6604], ["N", 0.2817, 0.2956, 0.4638], ["N", 0.1853, 0.7699, 0.6842], ["Al", 0.5456, 0.3389, 0.3591], ["N", 0.4533, 0.7466, 0.7121], ["Al", 0.0902, 0.3292, 0.6752], ["N", 0.3605, 0.8103, 0.2304], ["Al", 0.8909, 0.8568, 0.757], ["Al", 0.8867, 0.4182, 0.5897], ["N", 0.2851, 0.7798, 0.8913], ["Si", 0.8042, 0.7917, 0.3464], ["N", 0.1429, 0.7938, 0.4999], ["Al", 0.2761, 0.8981, 0.264], ["Al", 0.1468, 0.5938, 0.6502], ["Al", 0.8203, 0.8919, 0.456], ["Al", 0.0458, 0.5061, 0.4124], ["N", 0.6848, 0.3795, 0.606], ["N", 0.433, 0.5218, 0.2439], ["Al", 0.1872, 0.6335, 0.8575], ["N", 0.4304, 0.4894, 0.653], ["N", 0.6536, 0.1817, 0.6822], ["Al", 0.3541, 0.6901, 0.5615], ["Si", 0.2807, 0.3079, 0.7691], ["N", 0.2033, 0.512, 0.6978], ["Al", 0.0686, 0.0837, 0.7127], ["N", 0.151, 0.4766, 0.2573], ["Al", 0.3592, 0.4483, 0.5008], ["Al", 0.7042, 0.873, 0.5683], ["Al", 0.4895, 0.2139, 0.8253], ["Al", 0.077, 0.6755, 0.5518], ["Al", 0.1644, 0.3648, 0.5832], ["Al", 0.489, 0.5347, 0.3108], ["Al", 0.3608, 0.8449, 0.7117], ["Al", 0.7997, 0.074, 0.327], ["N", 0.637, 0.2083, 0.7907], ["N", 0.3386, 0.5126, 0.5603], ["N", 0.4187, 0.2316, 0.6703], ["N", 0.9416, 0.2213, 0.2897], ["N", 0.6791, 0.426, 0.2205], ["Al", 0.851, 0.0525, 0.6283], ["Al", 0.2557, 0.3978, 0.2513], ["Si", 0.9583, 0.3701, 0.8292], ["N", 0.3839, 0.0666, 0.2825], ["N", 0.4247, 0.0058, 0.7406], ["Al", 0.9714, 0.6383, 0.3064], ["N", 0.162, 0.6501, 0.7934], ["Si", 0.2671, 0.8599, 0.6285], ["N", 0.1183, 0.5596, 0.5144], ["Al", 0.5923, 0.0809, 0.6216], ["N", 0.8568, 0.3402, 0.5261], ["Al", 0.6243, 0.8322, 0.738], ["N", 0.5265, 0.7411, 0.5964], ["Si", 0.5241, 0.4173, 0.7743], ["N", 0.041, 0.4185, 0.6219], ["Al", 0.2839, 0.3096, 0.3941], ["N", 0.6236, 0.9842, 0.3094], ["Si", 0.4878, 0.57, 0.5977], ["N", 0.9406, 0.7205, 0.7554], ["N", 0.1981, 0.9575, 0.6115], ["N", 0.5423, 0.8234, 0.4066], ["Al", 0.7618, 0.6163, 0.7217], ["Al", 0.723, 0.1481, 0.5308], ["Si", 0.1774, 0.9493, 0.4797], ["Si", 0.5645, 0.2831, 0.5551], ["N", 0.6301, 0.0313, 0.4782], ["N", 0.7121, 0.9172, 0.6762], ["N", 0.9533, 0.1568, 0.6779], ["N", 0.5264, 0.3893, 0.297], ["Al", 0.0968, 0.1673, 0.4929], ["Al", 0.2656, 0.5578, 0.365], ["Al", 0.9934, 0.6252, 0.7899], ["N", 0.2122, 0.2713, 0.7112], ["N", 0.5717, 0.0071, 0.8709], ["N", 0.9032, 0.9714, 0.3363], ["N", 0.2239, 0.7123, 0.5965], ["Al", 0.6062, 0.3146, 0.6708], ["N", 0.1999, 0.2453, 0.6182], ["N", 0.7258, 0.0474, 0.5858], ["N", 0.4089, 0.2658, 0.5575], ["Al", 0.6892, 0.0933, 0.8228], ["Si", 0.7136, 0.3834, 0.7909], ["Al", 0.5694, 0.6305, 0.3999], ["Al", 0.3502, 0.2037, 0.2992], ["N", 0.714, 0.7396, 0.745], ["N", 0.0836, 0.4623, 0.3526], ["Al", 0.3884, 0.5606, 0.7075], ["Al", 0.5321, 0.8301, 0.6518], ["Al", 0.5397, 0.4491, 0.2345], ["N", 0.3592, 0.716, 0.3282], ["Al", 0.2498, 0.1307, 0.5828], ["Al", 0.3527, 0.1119, 0.7222], ["N", 0.8627, 0.9041, 0.6005], ["N", 0.0635, 0.2752, 0.5329], ["Al", 0.8071, 0.334, 0.3667], ["H", 0.4627, 0.8545, 0.2336], ["H", 0.746, 0.4523, 0.1932], ["H", 0.921, 0.2024, 0.2536], ["H", 0.3388, 0.7926, 0.1946], ["H", 0.8666, 0.1796, 0.8825], ["H", 0.5937, 0.9508, 0.8937], ["H", 0.061, 0.4204, 0.9074], ["H", 0.299, 0.7638, 0.9263]]}, "definitions": "The barrier for holes is the channel's valence edge less the insulator's, and that for electrons is the insulator's conduction edge less the channel's. By our own rule, the glass's valence edge passes over one filled level for every 20 anions, which in oxides usually puts it 0.2 to 0.7 eV under the highest, and with nitrogen can put it further. Its conduction edge passes over up to as many empty levels that are spread over fewer than ten atoms.", "run_times": ["r²SCAN and HSE06 on the channel in our DFT code, 2 runs (3 to 12 atoms): 24 to 45 s each on 16 vCPUs (AMD EPYC, Intel Xeon).", "melt, quench and vibrations of the glass with PET-MAD, 6 runs (124 atoms): 2,650 to 3,877 s each on 4 vCPUs (AMD EPYC).", "r²SCAN relaxation of the glass in our DFT code, 6 runs (124 atoms): 91 to 128 s each on 16 vCPUs (AMD EPYC, Intel Xeon).", "levels of the glass in our DFT code, once with HSE06 and twice with dielectric-dependent PBE0, 6 runs (124 atoms): 91 to 325 s each on 16 vCPUs (AMD EPYC).", "melt and quench of the film with PET-MAD, 16 runs (176 atoms): 1,138 to 3,242 s each on 4 vCPUs (AMD EPYC, Intel Xeon).", "relaxation of the sheet on the film with PET-MAD and D3, 16 runs (212 atoms): 374 to 795 s each on 4 vCPUs (AMD EPYC, Intel Xeon).", "r²SCAN+rVV10 relaxation of the stack in our DFT code, 16 runs (212 atoms): 62 to 147 s each on 16 vCPUs (AMD EPYC, Intel Xeon)."]}